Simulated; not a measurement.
{"material": "amorphous Ca₀.₆Be₀.₄O₁ on GaN", "family": "amorphous insulators on GaN and silicon carbide", "design": {"channel": "GaN", "host": "Ca", "guest": "Be", "share": 0.4, "nitrogen": 0}, "what": "one periodic stack of amorphous Ca₀.₆Be₀.₄O₁ and GaN(0001), with two interfaces", "formula": "Be26Ca39Ga120H18N120O74", "method": "Quenched from the melt with the learned potential PET-MAD, and partly relaxed in r²SCAN with the channel's inner planes held. The barriers use this stack's line-up, HSE06 edges for the channel, and dielectric-dependent PBE0 edges for the vibrating glass. The channel is two mirrored halves, whose backs are capped with hydrogen and face each other across a gap.", "check_against_measurements": {"summary": "Barriers for holes were compared with 18 photoemission values from three groups, mostly of simple oxides on GaN. A change of insulator within one group's values was 0.63 eV off, against 1.03 eV for predicting no change, but among the metal oxides alone it was hardly better than predicting no change. Barriers for electrons failed the same check (1.6 eV off, no better than no change), and oxynitrides, the interface's own dipole and the other properties are unchecked.", "properties": {"barrier for holes": {"bar": "missed, with an error in a change of 0.63 eV, where 0.5 was allowed and predicting no change gives 1.03", "least_change_taken_as_resolved": "0.65 eV"}}, "failed": {"barrier for electrons": "an error in a change of 1.63 eV, against a bar of 0.50 and 1.60 for predicting no change"}}, "known_limit": "Against 12 measured cases on GaN and SiC, ten of this method's conduction edges were within about 0.8 eV, as often high as low. MgO's was about 3 eV too low, and that of an oxide of Al and Ti 1.5 eV too high. So a change in the barrier for electrons between insulators was no better than predicting none.", "caveats": ["By our own rule, a cell is partly crystallised if its cations' strongest Bragg peak is over half a perfect crystal's. Glassy ones have 0.15 to 0.4 of it, and some lie between.", "The hybrid's gaps of these glasses can miss those of real films by about 2 eV either way. Silica's is 9.9 eV against a measured 8.9 (Afanas'ev and Stesmans, 2000), and MgO's barriers on GaN are 2.3 eV for holes and 0.1 for electrons, against a measured 1.2 and 2.8 (Supardan and colleagues, 2019)."], "quench_ps": 13.8, "partly_crystallised": false, "strongest_bragg_peak_of_the_cations": 0.163, "barriers_ev": {"electrons": 0.741, "holes": 1.861}, "r2scan_gap_at_one_k_point_ev": 2.312, "largest_force_left_ev_angstrom": 0.028, "structure_from_learned_potential": {"lattice_angstrom": [[9.567, 5.524, 0.0], [-9.567, 5.524, 0.0], [0.0, 0.0, 50.46]], "sites_fractional": [["Ga", 0.0004, 0.5006, 0.556], ["Ga", 0.1721, 0.8325, 0.558], ["Ga", 0.0007, 0.0008, 0.5576], ["Ga", 0.1719, 0.3337, 0.559], ["Ga", 0.3325, 0.6628, 0.5586], ["Ga", 0.334, 0.165, 0.5482], ["Ga", 0.5036, 0.4976, 0.5579], ["Ga", 0.665, 0.8322, 0.5557], ["Ga", 0.5017, 0.9975, 0.5537], ["Ga", 0.6667, 0.3238, 0.5581], ["Ga", 0.8373, 0.6654, 0.5567], ["Ga", 0.8336, 0.1644, 0.5533], ["N", 0.1694, 0.6665, 0.5437], ["N", 0.3333, 0.998, 0.5423], ["N", 0.1672, 0.1672, 0.5436], ["N", 0.3362, 0.498, 0.5447], ["N", 0.4961, 0.8272, 0.5429], ["N", 0.5038, 0.3313, 0.5437], ["N", 0.6687, 0.6647, 0.5439], ["N", 0.8351, 0.9966, 0.5428], ["N", 0.6673, 0.1651, 0.5414], ["N", 0.8291, 0.4943, 0.5438], ["N", 0.005, 0.8352, 0.5444], ["N", 0.006, 0.3334, 0.5439], ["Ga", 0.1676, 0.6668, 0.5052], ["Ga", 0.3327, 0.9973, 0.5035], ["Ga", 0.1641, 0.167, 0.5042], ["Ga", 0.3337, 0.5001, 0.5058], ["Ga", 0.499, 0.8312, 0.5046], ["Ga", 0.5034, 0.3358, 0.5043], ["Ga", 0.6672, 0.6664, 0.5052], ["Ga", 0.8333, 0.9989, 0.5045], ["Ga", 0.6668, 0.1674, 0.5038], ["Ga", 0.8327, 0.4991, 0.5052], ["Ga", 0.0009, 0.8336, 0.5055], ["Ga", 0.0016, 0.3342, 0.5051], ["N", 0.0, 0.5, 0.4919], ["N", 0.1667, 0.8333, 0.4919], ["N", 0.0, 0.0, 0.4919], ["N", 0.1667, 0.3333, 0.4919], ["N", 0.3333, 0.6667, 0.4919], ["N", 0.3333, 0.1667, 0.4919], ["N", 0.5, 0.5, 0.4919], ["N", 0.6667, 0.8333, 0.4919], ["N", 0.5, 0.0, 0.4919], ["N", 0.6667, 0.3333, 0.4919], ["N", 0.8333, 0.6667, 0.4919], ["N", 0.8333, 0.1667, 0.4919], ["Ga", 0.0, 0.5, 0.4531], ["Ga", 0.1667, 0.8333, 0.4531], ["Ga", 0.0, 0.0, 0.4531], ["Ga", 0.1667, 0.3333, 0.4531], ["Ga", 0.3333, 0.6667, 0.4531], ["Ga", 0.3333, 0.1667, 0.4531], ["Ga", 0.5, 0.5, 0.4531], ["Ga", 0.6667, 0.8333, 0.4531], ["Ga", 0.5, 0.0, 0.4531], ["Ga", 0.6667, 0.3333, 0.4531], ["Ga", 0.8333, 0.6667, 0.4531], ["Ga", 0.8333, 0.1667, 0.4531], ["N", 0.1667, 0.6667, 0.4404], ["N", 0.3333, 1.0, 0.4404], ["N", 0.1667, 0.1667, 0.4404], ["N", 0.3333, 0.5, 0.4404], ["N", 0.5, 0.8333, 0.4404], ["N", 0.5, 0.3333, 0.4404], ["N", 0.6667, 0.6667, 0.4404], ["N", 0.8333, 1.0, 0.4404], ["N", 0.6667, 0.1667, 0.4404], ["N", 0.8333, 0.5, 0.4404], ["N", 0.0, 0.8333, 0.4404], ["N", 1.0, 0.3333, 0.4404], ["Ga", 0.1667, 0.6667, 0.4016], ["Ga", 0.3333, 1.0, 0.4016], ["Ga", 0.1667, 0.1667, 0.4016], ["Ga", 0.3333, 0.5, 0.4016], ["Ga", 0.5, 0.8333, 0.4016], ["Ga", 0.5, 0.3333, 0.4016], ["Ga", 0.6667, 0.6667, 0.4016], ["Ga", 0.8333, 1.0, 0.4016], ["Ga", 0.6667, 0.1667, 0.4016], ["Ga", 0.8333, 0.5, 0.4016], ["Ga", 0.0, 0.8333, 0.4016], ["Ga", 1.0, 0.3333, 0.4016], ["N", 0.0, 0.5, 0.3889], ["N", 0.1667, 0.8333, 0.3889], ["N", 0.0, 0.0, 0.3889], ["N", 0.1667, 0.3333, 0.3889], ["N", 0.3333, 0.6667, 0.3889], ["N", 0.3333, 0.1667, 0.3889], ["N", 0.5, 0.5, 0.3889], ["N", 0.6667, 0.8333, 0.3889], ["N", 0.5, 0.0, 0.3889], ["N", 0.6667, 0.3333, 0.3889], ["N", 0.8333, 0.6667, 0.3889], ["N", 0.8333, 0.1667, 0.3889], ["Ga", 0.0, 0.5, 0.3502], ["Ga", 0.1667, 0.8333, 0.3502], ["Ga", 0.0, 0.0, 0.3502], ["Ga", 0.1667, 0.3333, 0.3502], ["Ga", 0.3333, 0.6667, 0.3502], ["Ga", 0.3333, 0.1667, 0.3502], ["Ga", 0.5, 0.5, 0.3502], ["Ga", 0.6667, 0.8333, 0.3502], ["Ga", 0.5, 0.0, 0.3502], ["Ga", 0.6667, 0.3333, 0.3502], ["Ga", 0.8333, 0.6667, 0.3502], ["Ga", 0.8333, 0.1667, 0.3502], ["N", 0.1667, 0.6667, 0.3375], ["N", 0.3333, 1.0, 0.3375], ["N", 0.1667, 0.1667, 0.3375], ["N", 0.3333, 0.5, 0.3375], ["N", 0.5, 0.8333, 0.3375], ["N", 0.5, 0.3333, 0.3375], ["N", 0.6667, 0.6667, 0.3375], ["N", 0.8333, 1.0, 0.3375], ["N", 0.6667, 0.1667, 0.3375], ["N", 0.8333, 0.5, 0.3375], ["N", 0.0, 0.8333, 0.3375], ["N", 1.0, 0.3333, 0.3375], ["H", 0.3333, 1.0, 0.3173], ["H", 0.1667, 0.1667, 0.3173], ["H", 0.3333, 0.5, 0.3173], ["H", 0.5, 0.8333, 0.3173], ["H", 0.6667, 0.6667, 0.3173], ["H", 0.6667, 0.1667, 0.3173], ["H", 0.8333, 0.5, 0.3173], ["H", 0.0, 0.8333, 0.3173], ["H", 1.0, 0.3333, 0.3173], ["Ga", 0.0014, 0.4988, 0.0006], ["Ga", 0.1691, 0.8354, 0.0007], ["Ga", 0.9912, 0.989, 0.0009], ["Ga", 0.1564, 0.3209, 0.9972], ["Ga", 0.334, 0.6629, 0.9991], ["Ga", 0.339, 0.1741, 0.999], ["Ga", 0.5058, 0.5048, 0.9998], ["Ga", 0.6679, 0.8431, 0.9995], ["Ga", 0.5001, 0.0018, 0.0002], ["Ga", 0.6616, 0.3316, 0.9987], ["Ga", 0.8375, 0.6637, 0.0009], ["Ga", 0.8323, 0.17, 0.0013], ["N", 0.1694, 0.6671, 0.0129], ["N", 0.3338, 0.0039, 0.0121], ["N", 0.1629, 0.1595, 0.0114], ["N", 0.3293, 0.4923, 0.0103], ["N", 0.4964, 0.8304, 0.0125], ["N", 0.5015, 0.3381, 0.0135], ["N", 0.6715, 0.6752, 0.0122], ["N", 0.8339, 0.0039, 0.0137], ["N", 0.6653, 0.169, 0.0135], ["N", 0.8326, 0.495, 0.0126], ["N", 0.0019, 0.8293, 0.0138], ["N", 0.0017, 0.3337, 0.013], ["Ga", 0.1673, 0.6668, 0.0513], ["Ga", 0.3337, 0.001, 0.0511], ["Ga", 0.1666, 0.1661, 0.0505], ["Ga", 0.3324, 0.4984, 0.0503], ["Ga", 0.4995, 0.8328, 0.0512], ["Ga", 0.5006, 0.3339, 0.0515], ["Ga", 0.6673, 0.6682, 0.051], ["Ga", 0.8333, 0.0004, 0.0518], ["Ga", 0.6665, 0.1675, 0.0515], ["Ga", 0.8328, 0.4985, 0.0513], ["Ga", 0.0005, 0.8328, 0.0519], ["Ga", 0.0008, 0.3334, 0.0514], ["N", 0.0, 0.5, 0.0642], ["N", 0.1667, 0.8333, 0.0642], ["N", 0.0, 0.0, 0.0642], ["N", 0.1667, 0.3333, 0.0642], ["N", 0.3333, 0.6667, 0.0642], ["N", 0.3333, 0.1667, 0.0642], ["N", 0.5, 0.5, 0.0642], ["N", 0.6667, 0.8333, 0.0642], ["N", 0.5, 0.0, 0.0642], ["N", 0.6667, 0.3333, 0.0642], ["N", 0.8333, 0.6667, 0.0642], ["N", 0.8333, 0.1667, 0.0642], ["Ga", 0.0, 0.5, 0.1029], ["Ga", 0.1667, 0.8333, 0.1029], ["Ga", 0.0, 0.0, 0.1029], ["Ga", 0.1667, 0.3333, 0.1029], ["Ga", 0.3333, 0.6667, 0.1029], ["Ga", 0.3333, 0.1667, 0.1029], ["Ga", 0.5, 0.5, 0.1029], ["Ga", 0.6667, 0.8333, 0.1029], ["Ga", 0.5, 0.0, 0.1029], ["Ga", 0.6667, 0.3333, 0.1029], ["Ga", 0.8333, 0.6667, 0.1029], ["Ga", 0.8333, 0.1667, 0.1029], ["N", 0.1667, 0.6667, 0.1156], ["N", 0.3333, 1.0, 0.1156], ["N", 0.1667, 0.1667, 0.1156], ["N", 0.3333, 0.5, 0.1156], ["N", 0.5, 0.8333, 0.1156], ["N", 0.5, 0.3333, 0.1156], ["N", 0.6667, 0.6667, 0.1156], ["N", 0.8333, 1.0, 0.1156], ["N", 0.6667, 0.1667, 0.1156], ["N", 0.8333, 0.5, 0.1156], ["N", 0.0, 0.8333, 0.1156], ["N", 1.0, 0.3333, 0.1156], ["Ga", 0.1667, 0.6667, 0.1544], ["Ga", 0.3333, 1.0, 0.1544], ["Ga", 0.1667, 0.1667, 0.1544], ["Ga", 0.3333, 0.5, 0.1544], ["Ga", 0.5, 0.8333, 0.1544], ["Ga", 0.5, 0.3333, 0.1544], ["Ga", 0.6667, 0.6667, 0.1544], ["Ga", 0.8333, 1.0, 0.1544], ["Ga", 0.6667, 0.1667, 0.1544], ["Ga", 0.8333, 0.5, 0.1544], ["Ga", 0.0, 0.8333, 0.1544], ["Ga", 1.0, 0.3333, 0.1544], ["N", 0.0, 0.5, 0.1671], ["N", 0.1667, 0.8333, 0.1671], ["N", 0.0, 0.0, 0.1671], ["N", 0.1667, 0.3333, 0.1671], ["N", 0.3333, 0.6667, 0.1671], ["N", 0.3333, 0.1667, 0.1671], ["N", 0.5, 0.5, 0.1671], ["N", 0.6667, 0.8333, 0.1671], ["N", 0.5, 0.0, 0.1671], ["N", 0.6667, 0.3333, 0.1671], ["N", 0.8333, 0.6667, 0.1671], ["N", 0.8333, 0.1667, 0.1671], ["Ga", 0.0, 0.5, 0.2059], ["Ga", 0.1667, 0.8333, 0.2059], ["Ga", 0.0, 0.0, 0.2059], ["Ga", 0.1667, 0.3333, 0.2059], ["Ga", 0.3333, 0.6667, 0.2059], ["Ga", 0.3333, 0.1667, 0.2059], ["Ga", 0.5, 0.5, 0.2059], ["Ga", 0.6667, 0.8333, 0.2059], ["Ga", 0.5, 0.0, 0.2059], ["Ga", 0.6667, 0.3333, 0.2059], ["Ga", 0.8333, 0.6667, 0.2059], ["Ga", 0.8333, 0.1667, 0.2059], ["N", 0.1667, 0.6667, 0.2186], ["N", 0.3333, 1.0, 0.2186], ["N", 0.1667, 0.1667, 0.2186], ["N", 0.3333, 0.5, 0.2186], ["N", 0.5, 0.8333, 0.2186], ["N", 0.5, 0.3333, 0.2186], ["N", 0.6667, 0.6667, 0.2186], ["N", 0.8333, 1.0, 0.2186], ["N", 0.6667, 0.1667, 0.2186], ["N", 0.8333, 0.5, 0.2186], ["N", 0.0, 0.8333, 0.2186], ["N", 1.0, 0.3333, 0.2186], ["H", 0.3333, 1.0, 0.2388], ["H", 0.1667, 0.1667, 0.2388], ["H", 0.3333, 0.5, 0.2388], ["H", 0.5, 0.8333, 0.2388], ["H", 0.6667, 0.6667, 0.2388], ["H", 0.6667, 0.1667, 0.2388], ["H", 0.8333, 0.5, 0.2388], ["H", 0.0, 0.8333, 0.2388], ["H", 1.0, 0.3333, 0.2388], ["Ca", 0.8385, 0.3764, 0.9416], ["O", 0.9707, 0.3034, 0.921], ["Ca", 0.0318, 0.5537, 0.6771], ["O", 0.0332, 0.9357, 0.7578], ["Ca", 0.8588, 0.9383, 0.7782], ["Ca", 0.8685, 0.9807, 0.6782], ["O", 0.5274, 0.0165, 0.9649], ["O", 0.1089, 0.4331, 0.8243], ["Be", 0.0303, 0.5364, 0.7482], ["O", 0.6391, 0.3352, 0.9625], ["Be", 0.7833, 0.0563, 0.9094], ["O", 0.7599, 0.7569, 0.9321], ["Be", 0.9492, 0.1996, 0.9448], ["O", 0.4492, 0.8398, 0.7743], ["O", 0.8529, 0.8453, 0.6429], ["O", 0.8909, 0.046, 0.9296], ["Ca", 0.0281, 0.8564, 0.6133], ["O", 0.2876, 0.94, 0.7131], ["Ca", 0.171, 0.8819, 0.6737], ["O", 0.9475, 0.9299, 0.9661], ["Be", 0.3265, 0.6348, 0.876], ["Ca", 0.4461, 0.7331, 0.6835], ["Be", 0.5633, 0.4351, 0.8417], ["Be", 0.8118, 0.9116, 0.9481], ["Ca", 0.1432, 0.1704, 0.6295], ["Ca", 0.1832, 0.4502, 0.932], ["Ca", 0.9231, 0.3173, 0.8791], ["O", 0.81, 0.042, 0.8799], ["O", 0.6567, 0.0497, 0.9229], ["O", 0.8225, 0.1789, 0.9649], ["O", 0.0147, 0.9262, 0.6974], ["O", 0.1803, 0.4999, 0.8796], ["O", 0.2012, 0.8502, 0.5938], ["O", 0.5321, 0.9999, 0.8433], ["O", 0.6536, 0.8321, 0.5917], ["Ca", 0.545, 0.5703, 0.7346], ["O", 0.6467, 0.0763, 0.6305], ["O", 0.3539, 0.6279, 0.8452], ["Be", 0.4192, 0.5495, 0.8319], ["O", 0.7496, 0.5414, 0.7281], ["Ca", 0.9414, 0.7633, 0.7291], ["O", 0.9343, 0.4211, 0.6434], ["O", 0.3272, 0.6521, 0.5955], ["O", 0.4128, 0.4175, 0.8421], ["O", 0.8822, 0.4104, 0.7508], ["Ca", 0.953, 0.3361, 0.789], ["Be", 0.5891, 0.1411, 0.8566], ["O", 0.8347, 0.6519, 0.9643], ["O", 0.9946, 0.5045, 0.5918], ["Ca", 0.1549, 0.6638, 0.6186], ["Ca", 0.6769, 0.6742, 0.6126], ["Ca", 0.6229, 0.8736, 0.8577], ["O", 0.1775, 0.1535, 0.8988], ["O", 0.9538, 0.1559, 0.6482], ["O", 0.7833, 0.3952, 0.8993], ["O", 0.5729, 0.2247, 0.732], ["O", 0.6567, 0.2832, 0.5945], ["Ca", 0.3593, 0.4916, 0.6185], ["O", 0.5027, 0.3646, 0.9216], ["Ca", 0.6274, 0.0225, 0.7983], ["Ca", 0.2773, 0.7737, 0.7404], ["O", 0.3627, 0.2145, 0.9633], ["Be", 0.6759, 0.3435, 0.8758], ["O", 0.6361, 0.7528, 0.7647], ["O", 0.011, 0.024, 0.5938], ["O", 0.3044, 0.655, 0.9617], ["Ca", 0.6788, 0.3836, 0.7678], ["O", 0.3172, 0.9253, 0.9206], ["Ca", 0.4986, 0.075, 0.6977], ["Be", 0.5177, 0.7839, 0.7546], ["Be", 0.47, 0.28, 0.7326], ["O", 0.2651, 0.7249, 0.6618], ["Be", 0.1782, 0.8622, 0.9349], ["O", 0.9892, 0.7061, 0.6504], ["O", 0.5032, 0.5378, 0.6895], ["O", 0.4591, 0.5867, 0.8024], ["Be", 0.6692, 0.1343, 0.5998], ["Ca", 0.9869, 0.3235, 0.6114], ["O", 0.1792, 0.3277, 0.5959], ["Ca", 0.8197, 0.0005, 0.616], ["Ca", 0.4629, 0.1224, 0.6206], ["O", 0.6772, 0.8921, 0.9637], ["O", 0.8523, 0.6717, 0.5929], ["O", 0.0352, 0.6202, 0.7229], ["O", 0.3831, 0.2793, 0.7079], ["Ca", 0.1821, 0.0623, 0.7262], ["O", 0.5145, 0.2202, 0.6635], ["O", 0.5153, 0.0127, 0.5891], ["Ca", 0.1544, 0.1108, 0.9422], ["Be", 0.387, 0.3798, 0.6858], ["Be", 0.3673, 0.203, 0.6593], ["O", 0.2596, 0.0646, 0.6444], ["O", 0.4623, 0.3589, 0.7572], ["Ca", 0.5048, 0.1481, 0.931], ["Be", 0.1909, 0.4923, 0.8488], ["Be", 0.1666, 0.6629, 0.9633], ["O", 0.6815, 0.8508, 0.8142], ["O", 0.0425, 0.8552, 0.9255], ["Be", 0.593, 0.7307, 0.7951], ["Ca", 0.8109, 0.4806, 0.617], ["Be", 0.8563, 0.7163, 0.6535], ["Be", 0.6951, 0.6452, 0.9554], ["O", 0.0344, 0.5192, 0.9639], ["O", 0.8125, 0.1576, 0.5891], ["Ca", 0.6516, 0.4145, 0.6888], ["O", 0.6918, 0.037, 0.6954], ["Ca", 0.3869, 0.2917, 0.8842], ["O", 0.7076, 0.5798, 0.6555], ["O", 0.7276, 0.2621, 0.7981], ["Be", 0.8582, 0.4784, 0.7234], ["O", 0.5469, 0.5249, 0.9637], ["O", 0.8305, 0.3798, 0.6985], ["O", 0.446, 0.7188, 0.728], ["O", 0.5277, 0.6788, 0.6457], ["O", 0.1076, 0.2726, 0.9614], ["Ca", 0.7708, 0.1874, 0.7319], ["Be", 0.924, 0.7967, 0.9473], ["O", 0.1431, 0.5752, 0.7678], ["Ca", 0.37, 0.9315, 0.879], ["O", 0.3311, 0.325, 0.6576], ["Be", 0.5807, 0.5995, 0.6628], ["Ca", 0.3988, 0.3589, 0.7978], ["O", 0.4279, 0.7641, 0.8903], ["Be", 0.6911, 0.3186, 0.8218], ["Ca", 0.7878, 0.2152, 0.6631], ["O", 0.5121, 0.1698, 0.8795], ["O", 0.1702, 0.8047, 0.9643], ["Ca", 0.4628, 0.8336, 0.9347], ["Ca", 0.2868, 0.6496, 0.8006], ["Ca", 0.7025, 0.5423, 0.9078], ["Be", 0.6771, 0.0452, 0.9548], ["O", 0.6297, 0.4567, 0.8683], ["Ca", 0.9735, 0.9802, 0.8945], ["O", 0.6042, 0.3927, 0.8155], ["O", 0.8341, 0.117, 0.7698], ["O", 0.5127, 0.4813, 0.5937], ["Be", 0.5077, 0.3646, 0.9528], ["O", 0.7222, 0.2847, 0.8502], ["Ca", 0.4925, 0.8422, 0.6165]]}, "structure_after_r2scan": {"lattice_angstrom": [[9.567, 5.524, 0.0], [-9.567, 5.524, 0.0], [0.0, 0.0, 50.46]], "sites_fractional": [["Ga", 0.9989, 0.5017, 0.556], ["Ga", 0.1704, 0.8333, 0.5579], ["Ga", 0.9994, 0.0018, 0.5575], ["Ga", 0.1699, 0.334, 0.5587], ["Ga", 0.3306, 0.6634, 0.5584], ["Ga", 0.3329, 0.1655, 0.5484], ["Ga", 0.5017, 0.4977, 0.5576], ["Ga", 0.6634, 0.8328, 0.5557], ["Ga", 0.5003, 0.9987, 0.5537], ["Ga", 0.6656, 0.3248, 0.5579], ["Ga", 0.8355, 0.6662, 0.5567], ["Ga", 0.8316, 0.1649, 0.5533], ["N", 0.1679, 0.6673, 0.5437], ["N", 0.332, 0.9982, 0.5424], ["N", 0.1661, 0.1678, 0.5436], ["N", 0.3346, 0.4986, 0.5446], ["N", 0.495, 0.8283, 0.543], ["N", 0.5028, 0.332, 0.5437], ["N", 0.6671, 0.6656, 0.544], ["N", 0.8335, 0.9975, 0.5429], ["N", 0.666, 0.166, 0.5414], ["N", 0.8281, 0.4955, 0.5438], ["N", 0.0034, 0.8358, 0.5445], ["N", 0.004, 0.3341, 0.544], ["Ga", 0.1675, 0.667, 0.5052], ["Ga", 0.3326, 0.9974, 0.5036], ["Ga", 0.164, 0.1671, 0.5042], ["Ga", 0.3334, 0.5003, 0.5057], ["Ga", 0.4989, 0.8314, 0.5047], ["Ga", 0.5033, 0.3359, 0.5043], ["Ga", 0.6671, 0.6667, 0.5052], ["Ga", 0.8331, 0.999, 0.5045], ["Ga", 0.6667, 0.1674, 0.5038], ["Ga", 0.8325, 0.4994, 0.5052], ["Ga", 0.0006, 0.8336, 0.5056], ["Ga", 0.0014, 0.3343, 0.5051], ["N", 0.0, 0.5, 0.4919], ["N", 0.1667, 0.8333, 0.4919], ["N", 0.0, 0.0, 0.4919], ["N", 0.1667, 0.3333, 0.4919], ["N", 0.3333, 0.6667, 0.4919], ["N", 0.3333, 0.1667, 0.4919], ["N", 0.5, 0.5, 0.4919], ["N", 0.6667, 0.8333, 0.4919], ["N", 0.5, 0.0, 0.4919], ["N", 0.6667, 0.3333, 0.4919], ["N", 0.8333, 0.6667, 0.4919], ["N", 0.8333, 0.1667, 0.4919], ["Ga", 0.0, 0.5, 0.4531], ["Ga", 0.1667, 0.8333, 0.4531], ["Ga", 0.0, 0.0, 0.4531], ["Ga", 0.1667, 0.3333, 0.4531], ["Ga", 0.3333, 0.6667, 0.4531], ["Ga", 0.3333, 0.1667, 0.4531], ["Ga", 0.5, 0.5, 0.4531], ["Ga", 0.6667, 0.8333, 0.4531], ["Ga", 0.5, 0.0, 0.4531], ["Ga", 0.6667, 0.3333, 0.4531], ["Ga", 0.8333, 0.6667, 0.4531], ["Ga", 0.8333, 0.1667, 0.4531], ["N", 0.1667, 0.6667, 0.4404], ["N", 0.3333, 1.0, 0.4404], ["N", 0.1667, 0.1667, 0.4404], ["N", 0.3333, 0.5, 0.4404], ["N", 0.5, 0.8333, 0.4404], ["N", 0.5, 0.3333, 0.4404], ["N", 0.6667, 0.6667, 0.4404], ["N", 0.8333, 1.0, 0.4404], ["N", 0.6667, 0.1667, 0.4404], ["N", 0.8333, 0.5, 0.4404], ["N", 0.0, 0.8333, 0.4404], ["N", 1.0, 0.3333, 0.4404], ["Ga", 0.1667, 0.6667, 0.4016], ["Ga", 0.3333, 1.0, 0.4016], ["Ga", 0.1667, 0.1667, 0.4016], ["Ga", 0.3333, 0.5, 0.4016], ["Ga", 0.5, 0.8333, 0.4016], ["Ga", 0.5, 0.3333, 0.4016], ["Ga", 0.6667, 0.6667, 0.4016], ["Ga", 0.8333, 1.0, 0.4016], ["Ga", 0.6667, 0.1667, 0.4016], ["Ga", 0.8333, 0.5, 0.4016], ["Ga", 0.0, 0.8333, 0.4016], ["Ga", 1.0, 0.3333, 0.4016], ["N", 0.0, 0.5, 0.3889], ["N", 0.1667, 0.8333, 0.3889], ["N", 0.0, 0.0, 0.3889], ["N", 0.1667, 0.3333, 0.3889], ["N", 0.3333, 0.6667, 0.3889], ["N", 0.3333, 0.1667, 0.3889], ["N", 0.5, 0.5, 0.3889], ["N", 0.6667, 0.8333, 0.3889], ["N", 0.5, 0.0, 0.3889], ["N", 0.6667, 0.3333, 0.3889], ["N", 0.8333, 0.6667, 0.3889], ["N", 0.8333, 0.1667, 0.3889], ["Ga", 0.0, 0.5, 0.3502], ["Ga", 0.1667, 0.8333, 0.3502], ["Ga", 0.0, 0.0, 0.3502], ["Ga", 0.1667, 0.3333, 0.3502], ["Ga", 0.3333, 0.6667, 0.3502], ["Ga", 0.3333, 0.1667, 0.3502], ["Ga", 0.5, 0.5, 0.3502], ["Ga", 0.6667, 0.8333, 0.3502], ["Ga", 0.5, 0.0, 0.3502], ["Ga", 0.6667, 0.3333, 0.3502], ["Ga", 0.8333, 0.6667, 0.3502], ["Ga", 0.8333, 0.1667, 0.3502], ["N", 0.1667, 0.6667, 0.3375], ["N", 0.3333, 1.0, 0.3375], ["N", 0.1667, 0.1667, 0.3375], ["N", 0.3333, 0.5, 0.3375], ["N", 0.5, 0.8333, 0.3375], ["N", 0.5, 0.3333, 0.3375], ["N", 0.6667, 0.6667, 0.3375], ["N", 0.8333, 1.0, 0.3375], ["N", 0.6667, 0.1667, 0.3375], ["N", 0.8333, 0.5, 0.3375], ["N", 0.0, 0.8333, 0.3375], ["N", 1.0, 0.3333, 0.3375], ["H", 0.3333, 1.0, 0.3173], ["H", 0.1667, 0.1667, 0.3173], ["H", 0.3333, 0.5, 0.3173], ["H", 0.5, 0.8333, 0.3173], ["H", 0.6667, 0.6667, 0.3173], ["H", 0.6667, 0.1667, 0.3173], ["H", 0.8333, 0.5, 0.3173], ["H", 0.0, 0.8333, 0.3173], ["H", 1.0, 0.3333, 0.3173], ["Ga", 0.0014, 0.4998, 0.0006], ["Ga", 0.1688, 0.8375, 0.0009], ["Ga", 0.9907, 0.99, 0.0009], ["Ga", 0.1563, 0.3223, 0.9971], ["Ga", 0.3346, 0.6648, 0.9993], ["Ga", 0.3385, 0.1758, 0.999], ["Ga", 0.5057, 0.5066, 0.0], ["Ga", 0.6681, 0.8457, 0.9996], ["Ga", 0.5001, 0.0037, 0.0004], ["Ga", 0.6605, 0.3323, 0.9988], ["Ga", 0.8374, 0.6649, 0.0009], ["Ga", 0.8325, 0.1717, 0.0015], ["N", 0.1694, 0.6685, 0.0128], ["N", 0.3339, 0.0057, 0.0122], ["N", 0.1624, 0.161, 0.0113], ["N", 0.3293, 0.494, 0.0103], ["N", 0.4967, 0.8323, 0.0125], ["N", 0.5014, 0.3397, 0.0135], ["N", 0.6719, 0.677, 0.0121], ["N", 0.8341, 0.0056, 0.0137], ["N", 0.6655, 0.1705, 0.0135], ["N", 0.8325, 0.496, 0.0124], ["N", 0.0013, 0.8304, 0.0138], ["N", 0.0022, 0.3354, 0.0129], ["Ga", 0.1672, 0.6669, 0.0514], ["Ga", 0.3337, 0.0013, 0.0511], ["Ga", 0.1664, 0.1662, 0.0506], ["Ga", 0.3322, 0.4984, 0.0504], ["Ga", 0.4995, 0.8331, 0.0512], ["Ga", 0.5005, 0.334, 0.0515], ["Ga", 0.6675, 0.6686, 0.0511], ["Ga", 0.8333, 0.0006, 0.0518], ["Ga", 0.6665, 0.1678, 0.0516], ["Ga", 0.8327, 0.4986, 0.0512], ["Ga", 0.0003, 0.8329, 0.052], ["Ga", 0.0008, 0.3336, 0.0514], ["N", 0.0, 0.5, 0.0642], ["N", 0.1667, 0.8333, 0.0642], ["N", 0.0, 0.0, 0.0642], ["N", 0.1667, 0.3333, 0.0642], ["N", 0.3333, 0.6667, 0.0642], ["N", 0.3333, 0.1667, 0.0642], ["N", 0.5, 0.5, 0.0642], ["N", 0.6667, 0.8333, 0.0642], ["N", 0.5, 0.0, 0.0642], ["N", 0.6667, 0.3333, 0.0642], ["N", 0.8333, 0.6667, 0.0642], ["N", 0.8333, 0.1667, 0.0642], ["Ga", 0.0, 0.5, 0.1029], ["Ga", 0.1667, 0.8333, 0.1029], ["Ga", 0.0, 0.0, 0.1029], ["Ga", 0.1667, 0.3333, 0.1029], ["Ga", 0.3333, 0.6667, 0.1029], ["Ga", 0.3333, 0.1667, 0.1029], ["Ga", 0.5, 0.5, 0.1029], ["Ga", 0.6667, 0.8333, 0.1029], ["Ga", 0.5, 0.0, 0.1029], ["Ga", 0.6667, 0.3333, 0.1029], ["Ga", 0.8333, 0.6667, 0.1029], ["Ga", 0.8333, 0.1667, 0.1029], ["N", 0.1667, 0.6667, 0.1156], ["N", 0.3333, 1.0, 0.1156], ["N", 0.1667, 0.1667, 0.1156], ["N", 0.3333, 0.5, 0.1156], ["N", 0.5, 0.8333, 0.1156], ["N", 0.5, 0.3333, 0.1156], ["N", 0.6667, 0.6667, 0.1156], ["N", 0.8333, 1.0, 0.1156], ["N", 0.6667, 0.1667, 0.1156], ["N", 0.8333, 0.5, 0.1156], ["N", 0.0, 0.8333, 0.1156], ["N", 1.0, 0.3333, 0.1156], ["Ga", 0.1667, 0.6667, 0.1544], ["Ga", 0.3333, 1.0, 0.1544], ["Ga", 0.1667, 0.1667, 0.1544], ["Ga", 0.3333, 0.5, 0.1544], ["Ga", 0.5, 0.8333, 0.1544], ["Ga", 0.5, 0.3333, 0.1544], ["Ga", 0.6667, 0.6667, 0.1544], ["Ga", 0.8333, 1.0, 0.1544], ["Ga", 0.6667, 0.1667, 0.1544], ["Ga", 0.8333, 0.5, 0.1544], ["Ga", 0.0, 0.8333, 0.1544], ["Ga", 1.0, 0.3333, 0.1544], ["N", 0.0, 0.5, 0.1671], ["N", 0.1667, 0.8333, 0.1671], ["N", 0.0, 0.0, 0.1671], ["N", 0.1667, 0.3333, 0.1671], ["N", 0.3333, 0.6667, 0.1671], ["N", 0.3333, 0.1667, 0.1671], ["N", 0.5, 0.5, 0.1671], ["N", 0.6667, 0.8333, 0.1671], ["N", 0.5, 0.0, 0.1671], ["N", 0.6667, 0.3333, 0.1671], ["N", 0.8333, 0.6667, 0.1671], ["N", 0.8333, 0.1667, 0.1671], ["Ga", 0.0, 0.5, 0.2059], ["Ga", 0.1667, 0.8333, 0.2059], ["Ga", 0.0, 0.0, 0.2059], ["Ga", 0.1667, 0.3333, 0.2059], ["Ga", 0.3333, 0.6667, 0.2059], ["Ga", 0.3333, 0.1667, 0.2059], ["Ga", 0.5, 0.5, 0.2059], ["Ga", 0.6667, 0.8333, 0.2059], ["Ga", 0.5, 0.0, 0.2059], ["Ga", 0.6667, 0.3333, 0.2059], ["Ga", 0.8333, 0.6667, 0.2059], ["Ga", 0.8333, 0.1667, 0.2059], ["N", 0.1667, 0.6667, 0.2186], ["N", 0.3333, 1.0, 0.2186], ["N", 0.1667, 0.1667, 0.2186], ["N", 0.3333, 0.5, 0.2186], ["N", 0.5, 0.8333, 0.2186], ["N", 0.5, 0.3333, 0.2186], ["N", 0.6667, 0.6667, 0.2186], ["N", 0.8333, 1.0, 0.2186], ["N", 0.6667, 0.1667, 0.2186], ["N", 0.8333, 0.5, 0.2186], ["N", 0.0, 0.8333, 0.2186], ["N", 1.0, 0.3333, 0.2186], ["H", 0.3333, 1.0, 0.2388], ["H", 0.1667, 0.1667, 0.2388], ["H", 0.3333, 0.5, 0.2388], ["H", 0.5, 0.8333, 0.2388], ["H", 0.6667, 0.6667, 0.2388], ["H", 0.6667, 0.1667, 0.2388], ["H", 0.8333, 0.5, 0.2388], ["H", 0.0, 0.8333, 0.2388], ["H", 1.0, 0.3333, 0.2388], ["Ca", 0.8357, 0.3793, 0.9418], ["O", 0.9649, 0.3035, 0.9207], ["Ca", 0.023, 0.5603, 0.6773], ["O", 0.0228, 0.9405, 0.7582], ["Ca", 0.8492, 0.9463, 0.7786], ["Ca", 0.8639, 0.9882, 0.6786], ["O", 0.527, 0.0204, 0.965], ["O", 0.0962, 0.4464, 0.826], ["Be", 0.022, 0.5461, 0.749], ["O", 0.6369, 0.3378, 0.9626], ["Be", 0.7885, 0.0703, 0.9098], ["O", 0.7589, 0.7614, 0.9324], ["Be", 0.9487, 0.2035, 0.945], ["O", 0.4412, 0.8469, 0.7745], ["O", 0.8455, 0.849, 0.6433], ["O", 0.8919, 0.0506, 0.9296], ["Ca", 0.0218, 0.857, 0.6133], ["O", 0.2809, 0.9462, 0.7134], ["Ca", 0.164, 0.8855, 0.6741], ["O", 0.9479, 0.9332, 0.9659], ["Be", 0.3266, 0.647, 0.8766], ["Ca", 0.4295, 0.7248, 0.6832], ["Be", 0.5616, 0.4485, 0.8424], ["Be", 0.8116, 0.9163, 0.9482], ["Ca", 0.1389, 0.172, 0.6294], ["Ca", 0.1744, 0.4582, 0.9327], ["Ca", 0.9182, 0.3235, 0.8791], ["O", 0.8128, 0.0559, 0.8799], ["O", 0.6579, 0.0572, 0.9231], ["O", 0.8224, 0.1832, 0.965], ["O", 0.008, 0.9315, 0.6979], ["O", 0.1794, 0.5141, 0.881], ["O", 0.1946, 0.8502, 0.5939], ["O", 0.5242, 0.0102, 0.8428], ["O", 0.6509, 0.8341, 0.5918], ["Ca", 0.5359, 0.5763, 0.735], ["O", 0.6442, 0.0813, 0.6308], ["O", 0.345, 0.6389, 0.8454], ["Be", 0.4142, 0.5635, 0.8323], ["O", 0.741, 0.548, 0.7284], ["Ca", 0.9297, 0.7696, 0.7296], ["O", 0.9351, 0.4268, 0.6436], ["O", 0.3232, 0.6545, 0.5954], ["O", 0.4128, 0.4345, 0.8428], ["O", 0.8748, 0.42, 0.7513], ["Ca", 0.945, 0.3469, 0.7903], ["Be", 0.5828, 0.1506, 0.8565], ["O", 0.8337, 0.6542, 0.9642], ["O", 0.9916, 0.5069, 0.5917], ["Ca", 0.1505, 0.6654, 0.6187], ["Ca", 0.6705, 0.6746, 0.6128], ["Ca", 0.6218, 0.8909, 0.8583], ["O", 0.1769, 0.1453, 0.8977], ["O", 0.9505, 0.1606, 0.6481], ["O", 0.78, 0.4005, 0.8996], ["O", 0.5644, 0.232, 0.7325], ["O", 0.6553, 0.2866, 0.5946], ["Ca", 0.3532, 0.4931, 0.618], ["O", 0.4983, 0.3677, 0.9219], ["Ca", 0.6195, 0.0326, 0.7989], ["Ca", 0.2691, 0.7803, 0.7408], ["O", 0.3606, 0.217, 0.9633], ["Be", 0.6723, 0.3508, 0.8763], ["O", 0.6282, 0.7617, 0.7646], ["O", 0.007, 0.0249, 0.5938], ["O", 0.3047, 0.6602, 0.9618], ["Ca", 0.6714, 0.392, 0.7681], ["O", 0.3151, 0.929, 0.9213], ["Ca", 0.4952, 0.0782, 0.6988], ["Be", 0.5091, 0.7913, 0.7546], ["Be", 0.4602, 0.2862, 0.7335], ["O", 0.2544, 0.727, 0.6624], ["Be", 0.1746, 0.8634, 0.9352], ["O", 0.9811, 0.7093, 0.6506], ["O", 0.4937, 0.5404, 0.6898], ["O", 0.4502, 0.5977, 0.8025], ["Be", 0.6658, 0.1376, 0.5999], ["Ca", 0.9829, 0.3257, 0.6113], ["O", 0.1742, 0.3281, 0.5957], ["Ca", 0.8165, 0.0034, 0.616], ["Ca", 0.4613, 0.1275, 0.6208], ["O", 0.6777, 0.8976, 0.9638], ["O", 0.846, 0.6725, 0.593], ["O", 0.0258, 0.6285, 0.7235], ["O", 0.3713, 0.2846, 0.7092], ["Ca", 0.1747, 0.0663, 0.7266], ["O", 0.5083, 0.2217, 0.6645], ["O", 0.512, 0.016, 0.5892], ["Ca", 0.1535, 0.1141, 0.9417], ["Be", 0.3787, 0.382, 0.6864], ["Be", 0.3617, 0.2044, 0.6595], ["O", 0.2557, 0.0667, 0.6446], ["O", 0.4559, 0.3678, 0.7581], ["Ca", 0.5019, 0.1517, 0.9317], ["Be", 0.1838, 0.5068, 0.85], ["Be", 0.1666, 0.6666, 0.9639], ["O", 0.6739, 0.861, 0.8142], ["O", 0.0391, 0.8554, 0.9252], ["Be", 0.5837, 0.7416, 0.7951], ["Ca", 0.8089, 0.4835, 0.617], ["Be", 0.8481, 0.7197, 0.6539], ["Be", 0.6945, 0.6499, 0.9559], ["O", 0.0352, 0.5214, 0.9636], ["O", 0.8089, 0.1595, 0.5891], ["Ca", 0.643, 0.4182, 0.6894], ["O", 0.6968, 0.0522, 0.6965], ["Ca", 0.3836, 0.2992, 0.8845], ["O", 0.6995, 0.5831, 0.6559], ["O", 0.7183, 0.2708, 0.7981], ["Be", 0.852, 0.4881, 0.7237], ["O", 0.5468, 0.5284, 0.9637], ["O", 0.8245, 0.3883, 0.699], ["O", 0.4371, 0.726, 0.7279], ["O", 0.5169, 0.6777, 0.6455], ["O", 0.1067, 0.2766, 0.961], ["Ca", 0.7681, 0.1988, 0.7327], ["Be", 0.9221, 0.7994, 0.9472], ["O", 0.1347, 0.5849, 0.7687], ["Ca", 0.3648, 0.9413, 0.8799], ["O", 0.3264, 0.3268, 0.6581], ["Be", 0.5714, 0.6011, 0.6629], ["Ca", 0.3974, 0.3727, 0.7988], ["O", 0.4322, 0.7775, 0.8901], ["Be", 0.6847, 0.3287, 0.8221], ["Ca", 0.7854, 0.2216, 0.6633], ["O", 0.5086, 0.1779, 0.8798], ["O", 0.1666, 0.806, 0.9644], ["Ca", 0.4634, 0.8386, 0.935], ["Ca", 0.2778, 0.6607, 0.8015], ["Ca", 0.6991, 0.5466, 0.9089], ["Be", 0.677, 0.0502, 0.955], ["O", 0.6271, 0.4646, 0.869], ["Ca", 0.9681, 0.9796, 0.8946], ["O", 0.6013, 0.4064, 0.8159], ["O", 0.8316, 0.1291, 0.7706], ["O", 0.5071, 0.4829, 0.5936], ["Be", 0.5052, 0.3678, 0.953], ["O", 0.717, 0.2933, 0.8501], ["Ca", 0.4891, 0.8449, 0.6162]]}, "definitions": "The barrier for holes is the channel's valence edge less the insulator's, and that for electrons is the insulator's conduction edge less the channel's. By our own rule, the glass's valence edge passes over one filled level for every 20 anions, which in oxides usually puts it 0.2 to 0.7 eV under the highest, and with nitrogen can put it further. Its conduction edge passes over up to as many empty levels that are spread over fewer than ten atoms.", "run_times": ["r²SCAN and HSE06 on the channel's crystal (4 atoms): 11 s on 16 vCPUs (Intel Xeon).", "melt, quench and vibrations of the glass with PET-MAD, 6 runs (126 atoms): 2,873 to 4,434 s each on 4 vCPUs (AMD EPYC).", "r²SCAN relaxation of the glass in the DFT code, 6 runs (126 atoms): 297 to 685 s each on 16 vCPUs (Intel Xeon).", "levels of the glass in the DFT code, once with HSE06 and twice with dielectric-dependent PBE0, 6 runs (126 atoms): 255 to 727 s each on 16 vCPUs (Intel Xeon).", "melt and quench of the insulator on the channel with PET-MAD, 10 runs (307 atoms): 1,385 to 1,849 s each on 16 vCPUs (AMD EPYC).", "r²SCAN relaxation of the stack in the DFT code, 10 runs (397 atoms): 502 to 1,401 s each on 16 vCPUs (Intel Xeon)."]}